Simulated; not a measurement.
{"formula": "K2PbCl4F2", "space_group": "C2/m", "property": "relaxed structure and formation energy", "method": {"name": "r²SCAN+rVV10", "program": "dft"}, "notes": ["The values with spin–orbit coupling rest on a further run, with no atom moved. All the others leave it out. In our tests on four compounds of Pb, formation energies lay 0.12 eV per atom below measured enthalpies on average without the coupling, and 0.03 below with it.", "The hull is built from a list of measured and predicted phases of these elements, in the same method. Most of those were relaxed by a learned potential and then loosely by DFT, which in a few left the potential's cell as it was.", "Without spin–orbit coupling, which lowers free atoms of Tl, Pb, Bi and Po, the cohesive energy is too high.", "The formation energy is relative to bcc K, fcc Pb, Cl₂ molecules and F₂ molecules.", "Our list of phases has no other structure of this formula, so none was compared.", "The gap of a halide in r²SCAN+rVV10 is typically 25 to 35% too narrow, by our tests."], "caution": "Some of these results are doubtful; see the notes after them.", "structure": {"cell": {"a": 11.234, "b": 6.991, "c": 6.972, "beta": 127.19}, "sites": [["K", "4i", 0.2526, 0, 0.7029], ["Pb", "2a", 0, 0, 0], ["Cl", "8j", 0.0399, 0.2539, 0.7888], ["F", "4i", 0.2258, 0, 0.3011]], "relaxed_in": "r²SCAN+rVV10", "before_relaxation": {"source": "a calculated one from the Alexandria database", "space_group": "C2/m", "cell": {"a": 11.758, "b": 7.238, "c": 6.636, "beta": 116.67}, "sites": [["K", "4i", 0.2847, 0, 0.7282], ["Pb", "2a", 0, 0, 0], ["Cl", "8j", 0.0683, 0.251, 0.8105], ["F", "4i", 0.1843, 0, 0.2898]]}}, "values": {"formation_energy_eV_per_atom": -1.929, "energy_above_hull_meV_per_atom": 25, "cohesive_energy_eV_per_atom": 3.26, "band_gap_eV": 2.16, "gap_is_direct": true, "least_direct_gap_eV": 2.16, "density_g_per_cm3": 3.54, "volume_Å3_per_atom": 24.23, "magnetic_order": "none", "formation_energy_with_spin_orbit_eV_per_atom": -1.902, "band_gap_with_spin_orbit_eV": 2.18, "least_direct_gap_with_spin_orbit_eV": 2.18, "dimensions_of_bonding": 3, "is_polar": false, "nearest_neighbours_Å": {"Pb–F": 2.1, "Pb–Cl": 2.51, "K–F": 2.63}, "neighbours": {"K": "1 F at 2.63 Å and 8 Cl (4 at 3.31, 2 at 3.38 and 2 at 3.48 Å) [2 more F at 3.51 Å]", "Pb": "2 F at 2.10 Å (180° apart) and 4 Cl at 2.51 Å [PbF₂Cl₄ octahedron]", "Cl": "1 Pb at 2.51 Å and 4 K (2 at 3.31, 1 at 3.38 and 1 at 3.48 Å)", "F": "1 Pb at 2.10 Å and 1 K at 2.63 Å"}, "shortest_distances_of_other_pairs_Å": {"K–Pb": 3.91}, "lowest_mixture_of_other_formulas": [{"formula": "K2PbCl6", "space_group": "P2_1/c", "share_of_atoms": 0.5, "formation_energy_eV_per_atom": -1.598, "structure_is_from": "the Materials Project"}, {"formula": "K3PbF7", "space_group": "I4_1/a", "share_of_atoms": 0.306, "formation_energy_eV_per_atom": -2.743, "structure_is_by_analogy": true}, {"formula": "KCl3", "space_group": "Pnma", "share_of_atoms": 0.111, "formation_energy_eV_per_atom": -1.281, "structure_is_from": "our own calculations"}, {"formula": "PbClF", "space_group": "P4/nmm", "share_of_atoms": 0.083, "formation_energy_eV_per_atom": -2.091, "structure_is_from": "the Materials Project"}], "energy_above_that_mixture_meV_per_atom": 25}, "notes_on_the_results": {"notes": ["DFT reaches this structure both by itself and after a learned potential has taken the relaxation's first steps. No distortion of lower symmetry was looked for, except any that an order of spins or orbitals brings, so the crystal may be unstable against one.", "The crystal's relaxation moved far from the starting structure.", "No moments survive from a start with parallel spins.", "The band gap is direct, at Γ."], "on_the_method": {"known_error": "On compounds with a large volume per atom in our tests, it missed measured formation enthalpies by 0.06 eV per atom and volumes by 1.7% on average. Its competing phases and elements may have used any of our builds. Put on one zero, their energies agreed within 0.13 meV per atom in nine of ten, but about one magnetic run in fifty ended in another state."}}, "run_times": {"relaxation_and_ground_state": ["The learned potential PET-MAD, first guess at the structure, which DFT may not use (9 atoms): 11 s on 4 vCPUs (AMD EPYC).", "r²SCAN+rVV10 single point, 4 runs (9 atoms): from 8 s (3×3×3 k-mesh) to 16 s (48 k-points, spin-polarised) on 4 vCPUs (Intel Xeon), summing to 52 s.", "r²SCAN+rVV10 relaxation (9 atoms, 48 k-points, 6 steps): 9 s on 16 vCPUs (Intel Xeon).", "r²SCAN+rVV10 relaxation, 2 runs (9 atoms): 9 s (3×3×3 k-mesh, 2 steps) and 20 s (24 k-points, 7 steps) on 4 vCPUs (Intel Xeon).", "r²SCAN+rVV10 single point with band energies (9 atoms, 48 k-points, bands at 96 k-points): 7 s on 16 vCPUs (Intel Xeon).", "r²SCAN+rVV10 single point with band energies (9 atoms, 48 k-points, bands at 5 k-points): 10 s on 4 vCPUs (Intel Xeon).", "r²SCAN+rVV10+SOC single point with band energies (9 atoms, 3×3×3 k-mesh, bands at 10 k-points): 8 s on 16 vCPUs (Intel Xeon).", "Together these used 13 vCPU-minutes."]}}